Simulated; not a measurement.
{"formula": "C11H10F3IN2O3S", "space_group": "P-1", "property": "electric field gradients and quadrupole couplings", "method": {"name": "r²SCAN+rVV10", "program": "dft", "known_error": "In our tests on 74 crystals, 83 quadrupole couplings of various elements lay typically 10% from the measured ones, and within 25% four times in five, though small ones can be far off."}, "notes": ["The gradients are for atoms at rest. Vzz is the tensor's principal value of largest size. A coupling is the size of eQVzz/h, for the isotope's tabulated quadrupole moment Q (Stone, IAEA, INDC(NDS)-0833, 2021). A site's number counts its element's sites in the structure's order.", "Spin–orbit coupling is left out, which can move the gradients at and beside I. In our tests it moved some heavy elements' by next to nothing, and Bi's in Bi₂Se₃ by over half.", "Our tests had no ²H, and no ¹⁴N in a molecule. Where water or a CH₃, NH₃ or NH₄ group turns, a measured coupling is an average, and can be far smaller.", "The remaining notes are on the crystal's structure and ground state.", "In a crystal of molecules, the gap in r²SCAN+rVV10 was typically 35 to 45% narrower than by G₀W₀ in our tests.", "With spin–orbit coupling a gap in r²SCAN+rVV10 is usually too narrow, so it needn't be nearer the real one than the gap without."], "caution": "Some of these results are doubtful; see the notes after them.", "structure": {"cell": {"a": 6.77, "b": 10.523, "c": 10.705, "alpha": 93.28, "beta": 106.4, "gamma": 103.13}, "sites": [["C", "2i", 0.0041, 0.2344, 0.2156], ["C", "2i", 0.0475, 0.8192, 0.0129], ["C", "2i", 0.0529, 0.3108, 0.9837], ["C", "2i", 0.0711, 0.8583, 0.8951], ["C", "2i", 0.1257, 0.3982, 0.098], ["C", "2i", 0.1725, 0.1545, 0.6616], ["C", "2i", 0.3665, 0.6167, 0.6944], ["C", "2i", 0.412, 0.7854, 0.5646], ["C", "2i", 0.4499, 0.7058, 0.8079], ["C", "2i", 0.4837, 0.1612, 0.2021], ["C", "2i", 0.4992, 0.8789, 0.6746], ["H", "2i", 0.0111, 0.7896, 0.6899], ["H", "2i", 0.0774, 0.344, 0.8941], ["H", "2i", 0.1079, 0.8883, 0.1019], ["H", "2i", 0.1518, 0.958, 0.8886], ["H", "2i", 0.211, 0.4999, 0.1033], ["H", "2i", 0.3169, 0.5116, 0.6965], ["H", "2i", 0.3936, 0.809, 0.4653], ["H", "2i", 0.4225, 0.0903, 0.1142], ["H", "2i", 0.4628, 0.6714, 0.9027], ["H", "2i", 0.4507, 0.018, 0.3357], ["O", "2i", 0.3927, 0.1377, 0.8983], ["O", "2i", 0.4172, 0.8043, 0.262], ["O", "2i", 0.4294, 0.3564, 0.8269], ["N", "2i", 0.0984, 0.3595, 0.2105], ["N", "2i", 0.3469, 0.6577, 0.5762], ["S", "2i", 0.4236, 0.219, 0.7969], ["I", "2i", 0.2173, 0.5097, 0.3936], ["F", "2i", 0.0036, 0.1732, 0.695], ["F", "2i", 0.1401, 0.0245, 0.6295], ["F", "2i", 0.1778, 0.2128, 0.554]], "relaxed_in": "r²SCAN+rVV10", "starting_structure": "a measured one from the Crystallography Open Database"}, "values": {"sites": {"C1": {"Vzz_1e21_V_per_m2": -2.9, "asymmetry": 0.92}, "C2": {"Vzz_1e21_V_per_m2": 4.22, "asymmetry": 0.02}, "C3": {"Vzz_1e21_V_per_m2": 3.23, "asymmetry": 0.11}, "C4": {"Vzz_1e21_V_per_m2": 3.28, "asymmetry": 0.2}, "C5": {"Vzz_1e21_V_per_m2": -3.11, "asymmetry": 0.86}, "C6": {"Vzz_1e21_V_per_m2": -4.22, "asymmetry": 0.01}, "C7": {"Vzz_1e21_V_per_m2": -3.2, "asymmetry": 0.87}, "C8": {"Vzz_1e21_V_per_m2": -3.23, "asymmetry": 0.86}, "C9": {"Vzz_1e21_V_per_m2": 3.19, "asymmetry": 0.13}, "C10": {"Vzz_1e21_V_per_m2": 4.31, "asymmetry": 0.07}, "C11": {"Vzz_1e21_V_per_m2": 3.24, "asymmetry": 0.15}, "H1": {"Vzz_1e21_V_per_m2": 2.79, "asymmetry": 0.08, "isotope": "2H", "quadrupole_coupling_size_MHz": 0.193, "highest_NQR_line_MHz": 0.148}, "H2": {"Vzz_1e21_V_per_m2": 2.85, "asymmetry": 0.06, "isotope": "2H", "quadrupole_coupling_size_MHz": 0.197, "highest_NQR_line_MHz": 0.151}, "H3": {"Vzz_1e21_V_per_m2": 2.88, "asymmetry": 0.04, "isotope": "2H", "quadrupole_coupling_size_MHz": 0.199, "highest_NQR_line_MHz": 0.151}, "H4": {"Vzz_1e21_V_per_m2": 2.7, "asymmetry": 0.07, "isotope": "2H", "quadrupole_coupling_size_MHz": 0.186, "highest_NQR_line_MHz": 0.143}, "H5": {"Vzz_1e21_V_per_m2": 2.71, "asymmetry": 0.09, "isotope": "2H", "quadrupole_coupling_size_MHz": 0.187, "highest_NQR_line_MHz": 0.145}, "H6": {"Vzz_1e21_V_per_m2": 2.72, "asymmetry": 0.08, "isotope": "2H", "quadrupole_coupling_size_MHz": 0.188, "highest_NQR_line_MHz": 0.145}, "H7": {"Vzz_1e21_V_per_m2": 2.65, "asymmetry": 0.09, "isotope": "2H", "quadrupole_coupling_size_MHz": 0.183, "highest_NQR_line_MHz": 0.142}, "H8": {"Vzz_1e21_V_per_m2": 2.82, "asymmetry": 0.02, "isotope": "2H", "quadrupole_coupling_size_MHz": 0.195, "highest_NQR_line_MHz": 0.147}, "H9": {"Vzz_1e21_V_per_m2": 2.81, "asymmetry": 0.04, "isotope": "2H", "quadrupole_coupling_size_MHz": 0.194, "highest_NQR_line_MHz": 0.147}, "H10": {"Vzz_1e21_V_per_m2": 2.77, "asymmetry": 0.06, "isotope": "2H", "quadrupole_coupling_size_MHz": 0.192, "highest_NQR_line_MHz": 0.146}, "O1": {"Vzz_1e21_V_per_m2": 11.7, "asymmetry": 0.35, "isotope": "17O", "quadrupole_coupling_size_MHz": 7.24, "highest_NQR_line_MHz": 2.12}, "O2": {"Vzz_1e21_V_per_m2": 11.8, "asymmetry": 0.35, "isotope": "17O", "quadrupole_coupling_size_MHz": 7.29, "highest_NQR_line_MHz": 2.14}, "O3": {"Vzz_1e21_V_per_m2": 11.7, "asymmetry": 0.38, "isotope": "17O", "quadrupole_coupling_size_MHz": 7.25, "highest_NQR_line_MHz": 2.12}, "N1": {"Vzz_1e21_V_per_m2": -3.39, "asymmetry": 0.1, "isotope": "14N", "quadrupole_coupling_size_MHz": 1.67, "highest_NQR_line_MHz": 1.3}, "N2": {"Vzz_1e21_V_per_m2": -3.05, "asymmetry": 0.1, "isotope": "14N", "quadrupole_coupling_size_MHz": 1.51, "highest_NQR_line_MHz": 1.17}, "S": {"Vzz_1e21_V_per_m2": 3.33, "asymmetry": 0.01, "isotope": "33S", "quadrupole_coupling_size_MHz": 5.59, "highest_NQR_line_MHz": 2.79}, "I": {"Vzz_1e21_V_per_m2": 181, "asymmetry": 0.05, "Vzz_axis": "towards a neighbouring N", "isotope": "127I", "quadrupole_coupling_size_MHz": 3010, "highest_NQR_line_MHz": 903}, "F1": {"Vzz_1e21_V_per_m2": 27.0, "asymmetry": 0.01}, "F2": {"Vzz_1e21_V_per_m2": 27.2, "asymmetry": 0.02}, "F3": {"Vzz_1e21_V_per_m2": 27.2, "asymmetry": 0.0}}}, "ground_state": {"method": "r²SCAN+rVV10", "program": "dft", "energy_above_hull_meV_per_atom": 313, "magnetic_order": "none"}, "notes_on_the_results": {"notes": ["By Löwdin's projections, I's p orbital along the axis of Vzz holds 0.78 electrons, and the two across it 1.96 each on average. These counts move charge from anions to cations, so they compare only between sites with like neighbours, and to about 0.03 electron. In our tests such counts followed large changes of a gradient, but not always those of about 10%.", "Where the asymmetry is near 1, Vzz's sign and axis say little."]}, "run_times": {"this_property": ["r²SCAN+rVV10 single point with electric field gradients (62 atoms, 72 k-points): 82 s on 16 vCPUs (Intel Xeon).", "r²SCAN+rVV10 single point (62 atoms, 72 k-points): 51 s on 16 vCPUs (AMD EPYC).", "Together these used 35 vCPU-minutes."]}}